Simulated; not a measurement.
{"formula": "Tl2RhCl6", "space_group": "R-3", "property": "relaxed structure and formation energy", "method": {"name": "r²SCAN+rVV10", "program": "our DFT code"}, "notes": ["The values with spin–orbit coupling rest on a further run, with no atom moved and the spins started along c. All the others leave it out. In our tests on six compounds, our DFT code and VASP differed by 0.01 eV per atom on average in the coupling's effect on the formation energy.", "The hull is built from a list of measured and predicted phases of these elements, in the same method. Most of those were relaxed by a learned potential and then loosely by DFT, which in a few left the potential's cell as it was.", "In our tests the cohesive energies of 22 transition metals missed by 0.4 eV per atom on average, and a compound carries its elements' errors in proportion.", "Without spin–orbit coupling, which lowers free atoms of Tl, Pb, Bi and Po, the cohesive energy is too high.", "The states at the Fermi level are averaged over about 0.1 eV.", "The formation energy is relative to hcp Tl, fcc Rh and Cl₂ molecules.", "Our list of phases has no other structure of this formula, so none was compared.", "Without a U, r²SCAN+rVV10 can turn an insulating oxide or halide with moments into a metal.", "The magnetic orders were compared without spin–orbit coupling, which is strong on Rh, and can change which is lowest.", "r²SCAN+rVV10 can give a metal moments that are too large, or that the real one lacks, and can choose the wrong order."], "values": {"formation_energy_eV_per_atom": -1.038, "energy_above_hull_meV_per_atom": 23, "cohesive_energy_eV_per_atom": 3.08, "band_gap_eV": 0.0, "states_at_fermi_level_per_eV_per_atom": 0.54, "unenhanced_sommerfeld_coefficient_mJ_per_K2_per_mol_of_atoms": 1.28, "density_g_per_cm3": 5.49, "volume_Å3_per_atom": 24.35, "magnetic_order": "ferromagnetic", "kind_of_order_is_decided_in_this_method": true, "net_moment_μB_per_formula_unit": 0.94, "formation_energy_with_spin_orbit_eV_per_atom": -0.999, "band_gap_with_spin_orbit_eV": 0.0, "states_at_fermi_level_with_spin_orbit_per_eV_per_atom": 0.56, "dimensions_of_bonding": 3, "is_polar": false, "nearest_neighbours_Å": {"Rh–Cl": 2.32, "Tl–Cl": 3.18}, "neighbours": {"Tl": "12 Cl at 3.18 to 3.64 Å [TlCl₁₂ cuboctahedron]", "Rh": "6 Cl at 2.32 Å [RhCl₆ octahedron]", "Cl": "1 Rh at 2.32 Å and 4 Tl at 3.18 to 3.64 Å"}, "lowest_mixture_of_other_formulas": [{"formula": "Tl3Rh2Cl9", "space_group": "P6_3/mmc", "share_of_atoms": 0.518, "formation_energy_eV_per_atom": -1.09, "structure_is_by_analogy": true}, {"formula": "TlRhCl6", "space_group": "C2", "share_of_atoms": 0.296, "formation_energy_eV_per_atom": -0.959, "structure_is_by_analogy": true}, {"formula": "Tl2Cl3", "space_group": "Pnma", "share_of_atoms": 0.185, "formation_energy_eV_per_atom": -1.147, "structure_is_from": "the Materials Project"}], "energy_above_that_mixture_meV_per_atom": 23}, "structure": {"cell": {"a": 6.811, "c": 16.365}, "sites": [["Tl", "6c", 0, 0, 0.2532], ["Rh", "3a", 0, 0, 0], ["Cl", "18f", 0.0143, 0.4733, 0.7479]], "relaxed_in": "r²SCAN+rVV10", "before_relaxation": {"source": "a calculated one, made by putting other elements into a structure from the Materials Project or the Crystallography Open Database and relaxing it with the learned potential PET-OMat", "space_group": "R-3", "cell": {"a": 7.056, "c": 16.943}, "sites": [["Tl", "6c", 0, 0, 0.2506], ["Rh", "3a", 0, 0, 0], ["Cl", "18f", 0.0264, 0.4649, 0.746]]}}, "notes_on_the_results": {"notes": ["DFT reaches this structure both by itself and after a learned potential has taken the relaxation's first steps. No distortion of lower symmetry was looked for, except any that an order of spins or orbitals brings, so the crystal may be unstable against one.", "Through its 12 Cl, Tl shares faces with 6 Tl and 4 Rh, and corners with 12 Tl. Through its 6 Cl, Rh shares faces with 8 Tl."], "on_the_method": {"known_error": "On compounds with a large volume per atom in our tests, it missed measured formation enthalpies by 0.06 eV per atom and volumes by 1.7% on average. Its competing phases and elements may have used any of our builds. Put on one zero, their energies agreed within 0.13 meV per atom in nine of ten, but about one magnetic run in fifty ended in another state."}}, "run_times": {"relaxation_and_ground_state": ["Our DFT code, r²SCAN+rVV10 single point, 6 runs (9 atoms): from 6 s (5×5×5 k-mesh, light settings) to 17 s (128 k-points, spin-polarised, light settings) on 4 vCPUs, summing to 65 s.", "Our DFT code, r²SCAN+rVV10 single point, 5 runs (spin-polarised, light settings): from 5 s (9 atoms, 98 k-points) to 20 s (18 atoms, 64 k-points) on 16 vCPUs, summing to 61 s.", "Our DFT code, r²SCAN+rVV10 relaxation, 5 runs (spin-polarised): from 8 s (9 atoms, 4×4×4 k-mesh, 4 steps) to 36 s (18 atoms, 242 k-points, 5 steps) on 16 vCPUs, summing to 1.8 min.", "Our DFT code, r²SCAN+rVV10 relaxation (18 atoms, 242 k-points, spin-polarised, 3 steps): 95 s on 32 vCPUs (AMD EPYC).", "Our DFT code, r²SCAN+rVV10 single point with band energies, 2 runs (9 atoms, 484 k-points, spin-polarised): 20 s (bands at 10 k-points) and 27 s (bands at 172 k-points) on 16 vCPUs (Intel Xeon).", "Our DFT code, r²SCAN+rVV10 single point with density of states (9 atoms, 98 k-points, 784-point k-mesh for the density of states, spin-polarised): 13 s on 16 vCPUs (Intel Xeon).", "Our DFT code, r²SCAN+rVV10+SOC single point with density of states (9 atoms, 98 k-points, 784-point k-mesh for the density of states): 31 s on 16 vCPUs (Intel Xeon).", "Together these used 2.1 vCPU-hours."]}}